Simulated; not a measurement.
{"formula": "CaPt2Ga4", "space_group": "Pnma", "property": "orbital make-up of the electronic states", "method": {"name": "r²SCAN, with Löwdin's projections of the states", "program": "our DFT code", "known_error": "In our tests on 61 crystals, our DFT code and VASP agreed within 0.05 eV on a centre and 1 point on a share nine times in ten, but another choice of orbitals often changes a share by 10 to 60% of itself, and typically moves a centre by 0.1 eV, or by 0.3 for an early metal's d and 0.7 for a metal's p."}, "notes": ["Our DFT code projects the states on free atoms' orbitals, made orthogonal by Löwdin's method, and our own script averages over energy, so counts and shares are approximate.", "A shell's centre is the mean energy of the middle 80% of its filled states, over all its element's atoms, and its marks are the means around their 10% and 90% points. Its count includes its share of the bonds, so a formally empty shell has one too.", "Energies are from the Fermi level, and states are counted down to −12 eV, or −17 for Ga 4s and Ga 4p. A shell may have gaps between its marks, so its centre is a mean and needn't be a level. Weight in a distant band can pull a mark far out, and the centre too.", "Densities of states are of both spins, and are converged to about 5%, except beside narrow peaks and in dips. Those at the Fermi level are averaged over about 0.1 eV, so beside a steep edge they take in its tail.", "The rest of the states lies in shells that aren't named, such as most elements' outer s, or in no orbital, as between the atoms. Most metals' empty p shells aren't projected on, so their neighbours' counts and shares take in part of that weight.", "The empty d shell of Ca is projected on for the shares, and not for the counts.", "The d shell of Ca is wide enough to take in part of the neighbours' states, so its weight at the Fermi level can be too high.", "These states are calculated without spin–orbit coupling, which would split Pt 5d."], "values": {"filled_shells": {"Pt 5d": {"electrons_per_atom": 9.0, "centre_eV": -3.82, "lower_mark_eV": -5.6, "upper_mark_eV": -2.2}, "Ga 4s": {"electrons_per_atom": 1.2, "centre_eV": -6.57, "lower_mark_eV": -9.5, "upper_mark_eV": -1.6}, "Ga 4p": {"electrons_per_atom": 2.2, "centre_eV": -3.58, "lower_mark_eV": -8.0, "upper_mark_eV": -0.5}}, "states_at_the_fermi_level_per_eV_per_atom": 0.37, "mean_states_per_eV_per_atom_in_ranges_from_the_fermi_level": {"−1.5 to 0 eV": 0.4, "−0.3 to 0 eV": 0.38, "0 to 0.3 eV": 0.36, "0 to 1.5 eV": 0.29}, "shares_at_the_fermi_level_percent": {"Ga 4p": 53, "Pt 5d": 17, "Ca 3d": 13, "Ga 4s": 11, "the rest": 7}, "states_at_the_fermi_level_per_eV_per_atom_of_its_element": {"Ca 3d": 0.33, "Pt 5d": 0.22, "Ga 4s": 0.071, "Ga 4p": 0.34}}, "structure": {"cell": {"a": 17.002, "b": 4.325, "c": 6.666}, "sites": [["Ca", "4c", 0.1417, 0.25, 0.018], ["Pt", "4c", 0.2143, 0.25, 0.5285], ["Pt", "4c", 0.4648, 0.25, 0.7484], ["Ga", "4c", 0.0669, 0.25, 0.4734], ["Ga", "4c", 0.3116, 0.25, 0.2295], ["Ga", "4c", 0.3143, 0.25, 0.8224], ["Ga", "4c", 0.462, 0.25, 0.3512]], "relaxed_in": "r²SCAN", "starting_structure": "a calculated one from the Alexandria database"}, "ground_state": {"method": "r²SCAN", "program": "our DFT code", "energy_above_hull_meV_per_atom": 10, "magnetic_order": "none"}, "notes_on_the_results": {"notes": ["Within 1.5 eV of the Fermi level the density of states, per eV and atom and averaged over about 0.1 eV, is highest (0.45) at −0.60 eV. Within 1.5 eV of the Fermi level it is lowest (0.20) at +1.30 eV."]}, "run_times": {"this_property": ["Our DFT code, r²SCAN single point with density of states, 2 runs (28 atoms, 144 k-points, 600-point k-mesh for the density of states): 3.0 to 3.1 min each on 16 vCPUs (Intel Xeon).", "Of these, the runs added for the analysis of the shells (methods run: r²SCAN) used 49 vCPU-minutes.", "Of these, the runs added for the analysis of the Fermi level (methods run: r²SCAN) used 49 vCPU-minutes.", "A calculation may also rest on runs that weren't added for it."]}}